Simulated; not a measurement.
{"formula": "Fe6GeB2", "space_group": "Immm", "property": "plasma frequency and Fermi velocity", "method": {"name": "r²SCAN", "program": "The DFT code and BoltzTraP2 26.3.1", "known_error": "In our tests on 28 metals, its plasma frequencies missed the measured ones by 13% in the median and were mostly too high, most of all in the magnets Fe and FeSn, at 1.7 and 2.6 times the measured."}, "notes": ["BoltzTraP2 interpolated the bands from 3736 irreducible k-points. The sums over the Fermi surface are at 300 K, without spin–orbit coupling. The plasma frequency is Drude's, unscreened. All electrons are taken to have one mean free path λ, which isn't calculated. Correlations that make electrons heavier are left out.", "These are the figures of the magnetic order that is given, and can change much with that order.", "The remaining notes are on the crystal's structure and ground state.", "r²SCAN puts the magnetic metals Cr, Fe and Co too low in energy beside many of their compounds, so one that has been made can seem unstable, most of all where that element is among its competing phases.", "r²SCAN can give a metal moments that are too large, or that the real one lacks, and can choose the wrong order."], "values": {"plasma_frequency_eV": 3.65, "rms_fermi_velocity_1e5_m_per_s": 3.04, "resistivity_times_mean_free_path_1e-16_ohm_m2": 14.5, "lowest_plasma_frequency_eV": 3.35, "highest_plasma_frequency_eV": 4.01, "resistivity_times_mean_free_path_along_best_axis_1e-16_ohm_m2": 12.7, "resistivity_times_mean_free_path_along_worst_axis_1e-16_ohm_m2": 15.9, "spin_polarisation_of_current_percent": 65}, "structure": {"cell": {"a": 6.674, "b": 7.153, "c": 7.827}, "sites": [["Fe", "8l", 0, 0.2203, 0.2468], ["Fe", "8m", 0.3001, 0, 0.3198], ["Fe", "8n", 0.289, 0.1982, 0], ["Ge", "2a", 0, 0, 0], ["Ge", "2c", 0.5, 0.5, 0], ["B", "4g", 0, 0.3685, 0], ["B", "4j", 0.5, 0, 0.1124]], "relaxed_in": "r²SCAN", "starting_structure": "a calculated one from the Alexandria database"}, "ground_state": {"method": "r²SCAN", "program": "dft", "energy_above_hull_meV_per_atom": 90, "magnetic_order": "ferromagnetic"}, "notes_on_the_results": {"notes": ["The plasma frequency is 4.01 eV along b, 3.55 along c and 3.35 along a, with a root mean square of 3.65.", "The resistivity times λ is 12.7 × 10⁻¹⁶ Ω m² along b, 15.2 along c and 15.9 along a, with a harmonic mean of 14.5.", "The mean plasma frequency is 3.31 eV for the majority spin and 1.54 eV for the minority spin, which add in squares. In these sums the two spins have 0.15 and 0.42 states per eV and atom, with root-mean-square velocities of 5.30 and 1.50 × 10⁵ m/s. With one relaxation time, the current's spin polarisation is 65%, in favour of the majority spin."]}, "run_times": {"this_property": ["r²SCAN single point with band energies, 30 runs (18 atoms, 500 k-points, spin-polarised): from 40 s (bands at 74 k-points) to 72 s (bands at 287 k-points) on 16 vCPUs (AMD EPYC), summing to 29 min.", "BoltzTraP2, band interpolation and Boltzmann transport, 4 runs (18 atoms): from 7 s (17 bands, 74 irreducible k-points) to 19 s (17 bands, 1,331 irreducible k-points) on 4 vCPUs (AMD EPYC), summing to 44 s.", "BoltzTraP2, band interpolation and Boltzmann transport (18 atoms, 17 bands, 3,736 irreducible k-points): 46 s on 32 vCPUs (AMD EPYC).", "Together these used 8.2 vCPU-hours."]}}